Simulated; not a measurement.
{"formula": "Mg2HfZr4", "space_group": "Cmmm", "property": "orbital make-up of the electronic states", "method": {"name": "r²SCAN, with Löwdin's projections of the states", "program": "our DFT code", "known_error": "In our tests on 61 crystals, our DFT code and VASP agreed within 0.05 eV on a centre and 1 point on a share nine times in ten, but another choice of orbitals often changes a share by 10 to 60% of itself, and typically moves a centre by 0.1 eV, or by 0.3 for an early metal's d and 0.7 for a metal's p."}, "notes": ["Our DFT code projects the states on free atoms' orbitals, made orthogonal by Löwdin's method, and our own script averages over energy, so counts and shares are approximate.", "A shell's centre is the mean energy of the middle 80% of its filled states, over all its element's atoms, and its marks are the means around their 10% and 90% points. Its count includes its share of the bonds, so a formally empty shell has one too.", "Energies are from the Fermi level, and states are counted down to −17 eV. A shell may have gaps between its marks, so its centre is a mean and needn't be a level. Weight in a distant band can pull a mark far out, and the centre too.", "Densities of states are of both spins, and are converged to about 5%, except beside narrow peaks and in dips. Those at the Fermi level are averaged over about 0.1 eV, so beside a steep edge they take in its tail.", "The rest of the states lies in shells that aren't named, such as most elements' outer s, or in no orbital, as between the atoms. Most metals' empty p shells aren't projected on, so their neighbours' counts and shares take in part of that weight.", "These states are calculated without spin–orbit coupling, which would split Hf 5d."], "values": {"filled_shells": {"Hf 5d": {"electrons_per_atom": 3.0, "centre_eV": -1.5, "lower_mark_eV": -3.0, "upper_mark_eV": -0.3}, "Zr 4d": {"electrons_per_atom": 3.2, "centre_eV": -1.39, "lower_mark_eV": -2.8, "upper_mark_eV": -0.3}}, "states_at_the_fermi_level_per_eV_per_atom": 1.0, "mean_states_per_eV_per_atom_in_ranges_from_the_fermi_level": {"−1.5 to 0 eV": 0.99, "−0.3 to 0 eV": 1.1, "0 to 0.3 eV": 0.86, "0 to 1.5 eV": 1.01}, "shares_at_the_fermi_level_percent": {"Zr 4d": 63, "Hf 5d": 14, "the rest": 23}, "states_at_the_fermi_level_per_eV_per_atom_of_its_element": {"Hf 5d": 1.0, "Zr 4d": 1.11}}, "structure": {"cell": {"a": 3.137, "b": 33.626, "c": 3.119}, "sites": [["Mg", "4i", 0, 0.2087, 0], ["Hf", "2c", 0.5, 0, 0.5], ["Zr", "4i", 0, 0.0678, 0], ["Zr", "4j", 0, 0.3639, 0.5]], "relaxed_in": "r²SCAN", "starting_structure": "a calculated one from the Alexandria database"}, "ground_state": {"method": "r²SCAN", "program": "our DFT code", "energy_above_hull_meV_per_atom": 99, "magnetic_order": "none"}, "notes_on_the_results": {"notes": ["Within 1.5 eV of the Fermi level the density of states, per eV and atom and averaged over about 0.1 eV, is highest (1.32) at +0.70 eV. Within 1.5 eV of the Fermi level it is lowest (0.79) at +0.15 eV."]}, "run_times": {"this_property": ["Our DFT code, r²SCAN single point with density of states (7 atoms, 11×11×11 k-mesh, 21×21×21 k-mesh for the density of states): 67 s on 16 vCPUs (AMD EPYC)."]}}